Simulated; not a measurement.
{"formula": "Tl3OCl", "space_group": "P6_3/mmc", "property": "band gap under pressure", "method": {"name": "r²SCAN+rVV10, from cells of slightly less and more volume with the shape and atoms relaxed, at 0 K", "program": "dft", "known_error": "In our tests of r²SCAN on nine mostly stiff crystals without moments, the gap's dE/d ln V was on average 1.0 eV from the measured one and its dE/dP 7 meV per GPa, though a soft crystal's error per GPa can be many times that."}, "notes": ["The slopes leave out spin–orbit coupling, which can change them.", "The remaining notes are on the crystal's structure and ground state.", "The gap in r²SCAN+rVV10 is typically 20 to 30% too narrow, by our tests.", "With spin–orbit coupling a gap in r²SCAN+rVV10 is usually too narrow, so it needn't be nearer the real one than the gap without."], "structure": {"cell": {"a": 6.866, "c": 6.231}, "sites": [["Tl", "6h", 0.8334, 0.6668, 0.25], ["O", "2a", 0, 0, 0], ["Cl", "2c", "1/3", "2/3", 0.25]], "relaxed_in": "r²SCAN+rVV10", "starting_structure": "a calculated one from the Open Quantum Materials Database"}, "values": {"gap_slope_with_pressure_meV_per_GPa": -64.1, "gap_slope_with_log_volume_eV": 1.97, "least_direct_gap_slope_with_log_volume_eV": 1.97, "hydrostatic_bulk_modulus_GPa": 30.8}, "ground_state": {"method": "r²SCAN+rVV10", "program": "dft", "energy_above_hull_meV_per_atom": 34, "band_gap_eV": 1.62, "band_gap_with_spin_orbit_eV": 1.39, "magnetic_order": "none"}, "notes_on_the_results": {"notes": ["With 2% less and more volume (steps of 0.02 in ln V), and the shape and atoms relaxed, the pressure changes by +0.65 and −0.58 GPa, which is a bulk modulus of 30.8 GPa. Each 1% of volume changes a by 0.32% and c by 0.37%.", "The r²SCAN+rVV10 gap changes by −41 meV when squeezed and by +38 meV when stretched, so dE/d ln V is 1.97 eV and dE/dP is −64.1 meV per GPa.", "The gap stays direct, so the least direct gap has nearly the same slope."]}, "run_times": {"this_property": ["r²SCAN+rVV10 relaxation in a fixed cell, 3 runs (10 atoms, 6×6×6 k-mesh): from 9 s (1 step) to 25 s (3 steps) on 4 vCPUs, summing to 58 s.", "r²SCAN+rVV10 relaxation in a fixed cell, 2 runs (10 atoms, 6×6×6 k-mesh): 9 s (1 step) and 11 s (2 steps) on 16 vCPUs (Intel Xeon).", "r²SCAN+rVV10 single point with band energies, 3 runs (10 atoms, 4×4×4 k-mesh, bands at 39 k-points): 5 to 6 s each on 4 vCPUs (AMD EPYC), summing to 17 s.", "Together these used 10 vCPU-minutes."]}}